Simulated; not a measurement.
{"formula": "BaCuAsSe3", "space_group": "P2_1/m", "property": "spin–orbit splittings at the band edges", "method": {"name": "r²SCAN with spin–orbit coupling", "program": "dft", "known_error": "In our tests on 11 semiconductors with no atom heavier than tellurium, r²SCAN's split-off energies were typically 5% under the measured ones (in Carrier and Wei, arXiv:cond-mat/0403409), while its gaps are usually too narrow, and its spin splittings have had only one test against measurement (Sakano et al., arXiv:1205.3005)."}, "notes": ["The bands, and so the gap, were made self-consistent with spin–orbit coupling, with no atom moved.", "The crystal has an inversion, which with time reversal keeps every level twofold, so no band's spins are split.", "Coordinates of k are in the reciprocal axes of the conventional cell.", "The remaining notes are on the crystal's structure and ground state.", "r²SCAN+rVV10 puts Cu's and Ag's filled d levels too high, so such a compound's gap is typically 0.6 to 1.1 eV too narrow, and can close."], "structure": {"cell": {"a": 8.471, "b": 4.046, "c": 9.064, "beta": 106.54}, "sites": [["Ba", "2e", 0.1981, 0.25, 0.2572], ["Cu", "2e", 0.0724, 0.25, 0.5842], ["As", "2e", 0.6681, 0.25, 0.1429], ["Se", "2e", 0.1211, 0.25, 0.8702], ["Se", "2e", 0.5424, 0.25, 0.8423], ["Se", "2e", 0.7723, 0.25, 0.4605]], "relaxed_in": "r²SCAN+rVV10", "starting_structure": "a calculated one from the Alexandria database"}, "values": {"r²SCAN_gap_without_the_coupling_eV": 0.18, "r²SCAN_gap_with_the_coupling_eV": 0.16, "valence_top_at": "Γ", "conduction_bottom_at": "zone-boundary point k = (0.5, 0, 0)", "valence_spin_splitting_meV": 0, "valence_spin_splitting_coefficient_α_eV_Å": 0, "conduction_spin_splitting_meV": 0, "conduction_spin_splitting_coefficient_α_eV_Å": 0}, "ground_state": {"method": "r²SCAN+rVV10", "program": "dft", "energy_above_hull_meV_per_atom": 99, "magnetic_order": "none"}, "notes_on_the_results": {"notes": ["Without the coupling, neither edge is a threefold level that lies clear of the other bands, so no split-off energy is given."]}, "run_times": {"this_property": ["r²SCAN single point, 2 runs (12 atoms): 11 s (36 k-points) and 28 s (144 k-points) on 4 vCPUs (AMD EPYC).", "r²SCAN single point with band energies, 2 runs (12 atoms, 72 k-points): 12 s (bands at 38 k-points) and 19 s (bands at 137 k-points) on 16 vCPUs.", "r²SCAN single point with band energies, 2 runs (12 atoms, 72 k-points): 18 s (bands at 20 k-points) and 18 s (bands at 16 k-points) on 4 vCPUs (AMD EPYC).", "r²SCAN+SOC single point with band energies (12 atoms, 48 k-points, with a search for the band edges over many further k-points): 23 s on 16 vCPUs (AMD EPYC).", "Together these used 19 vCPU-minutes."]}}